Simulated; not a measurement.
{"formula": "Nb4N3", "space_group": "I4/mmm", "property": "pair of antisites", "of": {"defect": "N and Nb on each other's sites", "ends_as": "another defect, in which an exchanged atom lies far from the site that it was given", "charge": 0}, "method": {"name": "r²SCAN supercell, relaxed in a fixed cell", "program": "dft", "known_error": "It wasn't checked against measurement; in seven tests a larger cell changed it by up to 0.34 eV, and may change it by more where the two atoms aren't neighbours or leave their sites."}, "notes": ["Two nearby atoms of unlike elements, from among N and Nb, were exchanged in a supercell of 70 atoms that repeats every 9.7 Å, and all atoms were relaxed in the fixed cell.", "An element's sites are numbered in the order in which the structure lists them."], "caution": "Some of these results are doubtful; see the notes after them.", "values": {"energy_to_exchange_two_nearby_atoms_eV": 9.25}, "structure": {"cell": {"a": 4.397, "c": 8.61}, "sites": [["Nb", "4c", 0, 0.5, 0], ["Nb", "4e", 0, 0, 0.2596], ["N", "2a", 0, 0, 0], ["N", "4d", 0, 0.5, 0.25]], "relaxed_in": "r²SCAN", "starting_structure": "a calculated one from the Materials Project"}, "ground_state": {"method": "r²SCAN", "program": "dft", "energy_above_hull_meV_per_atom": 80, "magnetic_order": "none"}, "notes_on_the_results": {"notes": ["The cheapest pair that stays exchanged is N2–Nb2 (4.76 Å), whose exchange takes 9.25 eV.", "The exchanged Nb ends 1.6 Å and the exchanged N ends 2.1 Å from the site that it was given, so the energy is that of what the swap turns into, and not of a plain pair of antisites. The distances that shorten by 0.4 Å or more, to under 3.6 Å, are 1 Nb–Nb from 3.02 to 2.53 Å, 1 Nb–Nb from 3.78 to 2.59 Å, 2 Nb–Nb from 3.12 to 2.63 Å, 1 Nb–Nb from 3.14 to 2.73 Å, 1 Nb–Nb from 3.78 to 2.97 Å, 4 N–Nb from 3.02 to 2.19 Å and 14 more, which may include new bonds. Besides, 3 Nb and 1 N move by 0.7 to 2.1 Å.", "A learned potential (PET-OMat) gave DFT its first guess, and looked for other minima only for other pairs. N2–Nb2 (2.20 Å), N2–Nb1 (2.15 Å), N1–Nb1 (2.20 Å), N1–Nb2 (2.24 Å) and N2–Nb2 (4.91 Å) don't count, since on relaxing one of the two atoms goes back to its own site, or to another site of its element, or a like atom takes the site that it left. Further pairs were relaxed only with that potential, which puts N1–Nb1 (4.83 Å) higher, though it can misrank them, but can't rule out N1–Nb2 (3.73 Å), N1–Nb1 (4.92 Å) and N2–Nb1 (3.78 Å). The relaxation kept any symmetry that the pair has, which may be all that stops its atoms from going back."]}, "run_times": {"this_property": ["The learned potential PET-OMat, relaxations of a supercell with an antisite pair, 2 runs (70 atoms): 36 s (4 defect positions) and 61 s (6 defect positions) on 16 vCPUs.", "r²SCAN relaxation in a fixed cell, 7 runs (70 atoms, 3×3×3 k-mesh): from 1.9 min (8 steps) to 7.4 min (17 steps) on 16 vCPUs, summing to 28 min.", "r²SCAN single point, 14 runs: from 33 s (7 atoms, 1,800 k-points) to 5.4 min (70 atoms, 180 k-points) on 16 vCPUs (AMD EPYC), summing to 30 min.", "r²SCAN single point (7 atoms, 270 k-points): 10 s on 4 vCPUs (AMD EPYC).", "Together these used 16 vCPU-hours.", "Its runs, timed or not, include those on the perfect crystal."]}}